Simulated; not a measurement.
{"formula": "RbAuO", "space_group": "I4/mmm", "property": "refractive index and optical absorption", "method": {"name": "r²SCAN by independent particles, moved to HSE06's gap, without excitons, local fields, phonons or spin–orbit coupling", "program": "dft", "known_error": "In our tests on 54 crystals with direct gaps over 1.2 eV, it missed the refractive index measured below the gap by 3% on average, while Abbe numbers were about a quarter too high, and absorption near the edge was often only half the measured."}, "notes": ["If p, d or f levels of Au form a band edge, spin–orbit coupling mixes them, which can brighten a weak or forbidden transition, though not one that parity forbids, and can shrink the spread between polarisations.", "The onsets share the error of HSE06's gap. In our tests on 150 semiconductors to which it gave 1 to 4 eV, HSE06 missed the measured gap by 0.3 eV on average, and was up to about 1 eV too narrow in ionic ones.", "The remaining notes are on the crystal's structure and ground state.", "In our tests on compounds of Rh, Ir, Pd, Pt or Au with oxygen or a halogen, the gap in r²SCAN was typically 30 to 50% narrower than HSE06's, which may itself be too wide."], "caution": "Some of these results are doubtful; see the notes after them.", "values": {"refractive_index_at_long_wavelengths": 1.98, "electronic_permittivity": 3.92, "refractive_index_at_589_nm": 2.06, "refractive_index_at_589_nm_by_polarisation": {"across c": 2.12, "along c": 1.91}, "birefringence_at_long_wavelengths": 0.175, "birefringence_at_589_nm": 0.213, "abbe_number": 17, "onset_of_direct_absorption_at_1_per_μm_eV": 3.46, "onset_above_band_gap_eV": 0.73, "onset_of_direct_absorption_at_10_per_μm_eV": 4.04, "direct_absorption_at_589_nm_per_μm": 0, "efficiency_of_an_ideal_solar_cell_0.5_μm_thick_by_direct_absorption_percent": 1.1}, "structure": {"cell": {"a": 9.953, "c": 5.833}, "sites": [["Rb", "8i", 0.3063, 0, 0], ["Au", "8h", 0.3506, 0.3506, 0], ["O", "8j", 0.2116, 0.5, 0]], "relaxed_in": "r²SCAN", "starting_structure": "a calculated one from the Materials Project"}, "ground_state": {"method": "r²SCAN", "program": "dft", "energy_above_hull_meV_per_atom": 0, "magnetic_order": "none"}, "notes_on_the_results": {"notes": ["Every transition is moved up by 0.92 eV, which makes the least direct gap 2.80 eV, as in HSE06. The band gap in HSE06 is 2.73 eV, and without phonons nothing is absorbed between the two.", "The transition across r²SCAN's least direct gap, at Γ, is forbidden or nearly so: its Kane energy 2|p|²/m is under 0.01 eV. The first transition at that point whose mean Kane energy is 1 eV or more lies 0.66 eV higher.", "Direct absorption that is under 1 per μm, but can still matter in a thick piece, begins at the least direct gap of 2.80 eV.", "Some polarisation reaches 1 per μm at 3.45 eV, and at 4.08 eV all of them do, a spread of 0.63 eV. By axis, it is first reached at 3.45 eV across c and 4.08 eV along c.", "Up to 10 eV, the mean ε₂, smoothed, has 5 peaks, of which the lowest in energy and the most prominent are 3.4 at 4.9 eV, 6.6 at 5.7 eV, 4.1 at 7.3 eV and 3.6 at 8.2 eV.", "Sunlight (AM1.5G) offers 3.7 mA/cm² above the band gap of 2.73 eV, of which a film 500 nm thick on a mirror, with no reflection at its front, absorbs 0.5 by direct transitions. With only the radiative loss of a perfect absorber with that gap, a film's efficiency would be 1.1%.", "Spin–orbit coupling, which is left out, narrows the least direct gap by 0.10 eV, and may move the onsets by as much. The Abbe number would be lower, with the edge so near to blue light."]}, "run_times": {"this_property": ["HSE06 single point with band energies (12 atoms, 45 k-points, bands at 4 k-points): 27 s on 16 vCPUs (AMD EPYC).", "r²SCAN single point with independent-particle optics, 2 runs (12 atoms, 81 k-points): 15 s (1 k-point for the optics, 21 empty bands) and 2.6 min (54 empty bands) on 4 vCPUs (AMD EPYC).", "Together these used 19 vCPU-minutes."]}}